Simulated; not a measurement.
{"material": "amorphous SiO₂/largely crystalline HfO₂ with an oxide layer of Nd", "family": "dipole layers between amorphous silica and largely crystalline hafnia", "design": {"dopant": "Nd", "codopant": null, "share": 50}, "added_cations_1e14_per_cm2": {"Nd": 7.26}, "method": "Learned potentials made this structure. NEP89 quenched the two films, and PET-MAD relaxed them, and then, with every mass set to 25 u, melted the middle of the stack at 5000 K, held it at 3200 K for 4.5 ps, cooled it to 1400 K in 9 ps and then to 100 K, and relaxed it. r²SCAN in our DFT code at 500 eV (PAW, Γ point, dipole correction) then relaxed it for up to 12 steps, towards 0.12 eV/Å. Atoms tagged 0 stayed where the potentials put them, and those tagged 2 moved as one body. The undoped stacks' and crystalline oxides' values were calculated beforehand in our DFT code, with the same PAW files. A threshold shift is the vacuum step of a blank, which is the same stack with a layer of HfO₂, less this stack's. The learned potential is poor for open 4f shells, so it melted La in place of Nd, and only the DFT relaxation tells the two apart. There Nd is trivalent, with its 4f electrons held in the core, so their levels are left out of the gap.", "check_against_measurements": "This method missed its check: for six elements, differences between mean shifts were 0.32 V off, where 0.25 was allowed and predicting no change gives 0.44. That supports a large change's direction, and not its size. The other quantities are unchecked. No measured shift was compared for Nd.", "limits": "There is no silicon channel, gate metal or fixed charge, and the layer was put at the interface by hand. The potentials have no explicit long-range electrostatics. PET-MAD's energies favour large dipoles more than r²SCAN's do, so it probably exaggerates differences between layers. The slab's free faces can set its gap. The melt's height is fixed by an assumed volume for each oxide, which the added thickness mostly repeats.", "note": "This is one small glass. Its step scatters from glass to glass by 0.6 to 1.2 V, depending on the layer, so only the mean of many is a prediction. A state's shares are as our DFT code divides it among the atoms, and another division would give other shares.", "caution": "Some of these results are doubtful; see the notes after them.", "zero_of_the_shifts": "The blank only adds HfO₂ to HfO₂, which should shift nothing, yet its vacuum step lies 0.26 ± 0.05 V from that of the stack with no layer, for an unknown cause. So the zero of these shifts is unsure by about that much, and those from the blank were mostly more negative than the measured ones.", "threshold_shift_of_all_cells_V": {"mean": -0.508, "standard_error": 0.069, "cells": 127, "mean_from_the_stack_with_no_layer": -0.242}, "r2SCAN": {"vacuum_step_hafnia_less_silica_eV": -1.517, "slab_gap_eV": 3.925, "highest_filled_state_shares": {"O": 0.95, "Si": 0.01, "Hf": 0.01, "Nd": 0.04}, "lowest_empty_state_shares": {"O": 0.4, "Si": 0.0, "Hf": 0.59, "Nd": 0.01}, "threshold_shift_V": 0.099, "largest_force_left_eV_per_angstrom": 0.164, "dopants": {"Nd": {"effective_coordination_number": 5.88, "oxygen_bond_angstrom": 2.409, "share_of_its_oxygens_on_Si": 0.61, "share_of_its_oxygens_on_Hf": 0.48}}, "Si_O_Si_bridges": 39, "oxygens_on_one_Si": 18, "O_O_bonds": 0}, "structure_from_the_learned_potentials": {"cell_angstrom": [10.5, 10.5, 30.0], "elements": "O O O O O O Si O O O O O Si Si O O Si O O Si O O Si Si O O O Si O Si Si O O O O O Si O O O Si O O Si Si Si O Si Si Si Si Si O O Si Si O O O O O Si O O Si O O O O O O O Hf O Hf Hf O Hf Hf Hf O Hf O O O O O O O Hf Hf O Hf Hf O O O O Hf O O O Hf O O O O Hf O O O O O Hf O O O Hf Hf Hf O Hf O O O Hf Hf O O O O O O O O O O Hf Hf O O O Hf O O Nd Nd O Nd Nd O Nd O Nd O O O O O O O Nd Nd O", "tags": "11011101000011110100001111110101011001101010001011111001111110011000000121112121222212212121211121221121211211122111211112222122112212222121112211111111111111111111", "positions_angstrom": [[6.433, 3.321, 11.417], [2.63, 0.067, 13.06], [5.738, 10.232, 6.571], [10.444, 9.306, 15.214], [1.237, 5.812, 16.79], [4.369, 1.247, 11.028], [6.43, 6.566, 7.799], [8.53, 6.301, 17.154], [1.25, 0.537, 7.684], [0.655, 1.933, 5.564], [3.642, 8.702, 7.009], [6.142, 5.999, 9.321], [6.775, 2.812, 17.503], [5.216, 6.975, 10.311], [10.049, 1.346, 9.368], [5.703, 8.419, 10.951], [0.728, 7.141, 8.2], [2.26, 1.987, 9.667], [9.621, 7.134, 5.654], [8.644, 1.46, 8.538], [10.139, 5.967, 7.958], [3.02, 0.403, 5.891], [1.498, 4.279, 12.769], [10.03, 1.683, 12.671], [5.817, 4.325, 13.608], [8.711, 2.139, 11.856], [9.709, 7.006, 11.744], [0.778, 4.656, 15.739], [0.461, 9.756, 5.458], [5.25, 7.647, 15.906], [0.999, 1.764, 8.721], [3.003, 3.742, 12.744], [2.16, 6.698, 7.548], [0.947, 7.3, 9.792], [6.952, 0.443, 11.046], [4.944, 6.432, 7.085], [1.363, 0.512, 6.068], [7.675, 2.397, 9.422], [9.531, 1.237, 14.143], [7.773, 0.113, 8.312], [3.376, 0.784, 9.888], [8.379, 9.39, 6.142], [0.441, 3.064, 12.662], [7.14, 9.61, 7.199], [4.124, 10.233, 6.949], [3.674, 7.267, 7.72], [5.967, 10.169, 13.264], [10.28, 2.947, 6.549], [0.764, 7.067, 11.371], [8.421, 7.145, 12.688], [1.68, 9.998, 11.881], [7.38, 2.038, 10.962], [6.054, 8.991, 16.318], [0.056, 8.493, 7.605], [9.87, 8.713, 6.152], [6.503, 9.573, 11.861], [0.314, 0.414, 11.976], [1.409, 8.372, 12.147], [7.629, 2.808, 16.173], [7.559, 5.789, 12.292], [9.732, 4.321, 15.528], [9.252, 5.818, 6.601], [8.962, 2.128, 7.087], [5.072, 5.853, 11.541], [6.258, 4.802, 12.137], [9.746, 4.379, 5.958], [3.961, 7.389, 9.315], [6.796, 8.162, 7.862], [7.65, 5.815, 7.007], [4.055, 0.388, 8.442], [0.745, 3.134, 7.864], [2.406, 10.061, 10.432], [5.139, 6.604, 23.011], [3.346, 4.215, 18.492], [3.265, 2.559, 16.754], [8.683, 5.557, 19.058], [5.138, 2.72, 24.485], [7.038, 8.063, 20.476], [3.388, 4.016, 24.115], [1.644, 0.282, 19.097], [1.639, 2.721, 24.487], [6.89, 9.267, 24.112], [10.389, 0.237, 22.726], [6.888, 2.766, 22.53], [3.788, 1.076, 15.489], [5.141, 7.972, 24.482], [5.138, 10.412, 24.537], [3.374, 9.482, 18.933], [3.387, 2.765, 22.53], [1.613, 5.406, 18.977], [3.389, 9.266, 24.112], [8.586, 1.538, 20.876], [6.886, 4.016, 24.114], [10.339, 2.924, 20.37], [7.277, 1.783, 18.708], [10.324, 4.223, 18.725], [3.389, 0.238, 22.723], [8.519, 4.064, 20.502], [8.637, 6.602, 23.012], [10.392, 8.017, 22.526], [1.584, 9.358, 20.686], [3.217, 1.645, 18.763], [10.389, 9.264, 24.114], [1.629, 1.573, 20.813], [3.39, 5.489, 22.725], [10.434, 9.413, 18.726], [8.752, 9.287, 20.657], [1.638, 6.602, 23.01], [6.858, 4.236, 18.314], [6.869, 6.593, 19.167], [10.441, 6.763, 18.97], [8.639, 7.971, 24.483], [8.638, 10.413, 24.542], [6.821, 2.903, 20.464], [3.267, 6.719, 18.905], [1.601, 0.617, 17.05], [10.39, 2.764, 22.532], [8.656, 0.148, 19.13], [10.442, 8.185, 20.442], [3.442, 2.92, 20.315], [10.29, 1.493, 18.915], [5.14, 1.353, 23.012], [3.39, 8.015, 22.528], [1.638, 5.162, 24.538], [5.138, 5.162, 24.539], [5.04, 5.683, 18.862], [1.639, 1.352, 23.014], [8.64, 2.722, 24.487], [6.721, 9.631, 19.311], [5.152, 1.675, 20.856], [8.635, 5.162, 24.541], [6.887, 5.488, 22.725], [1.632, 6.772, 20.839], [6.892, 8.017, 22.527], [1.638, 7.971, 24.481], [6.891, 0.24, 22.724], [1.64, 10.412, 24.54], [3.193, 8.092, 20.396], [10.388, 4.016, 24.116], [5.269, 2.337, 17.344], [5.072, 7.225, 20.773], [8.715, 6.784, 20.852], [8.641, 1.354, 23.015], [10.386, 5.489, 22.727], [7.818, 8.652, 12.339], [5.186, 0.006, 17.929], [3.879, 5.63, 14.21], [1.402, 3.239, 16.25], [9.939, 1.879, 16.39], [2.261, 9.777, 15.216], [8.697, 7.186, 14.28], [8.024, 9.704, 14.818], [3.937, 3.934, 15.544], [10.197, 7.772, 16.78], [5.174, 4.211, 20.364], [5.325, 6.368, 16.968], [1.662, 4.061, 20.488], [1.399, 5.614, 11.795], [5.91, 6.954, 14.59], [8.487, 10.461, 17.076], [1.372, 5.058, 14.249], [4.408, 1.821, 13.226], [7.518, 5.242, 15.384], [3.668, 7.901, 15.57]]}, "structure_after_r2SCAN": {"cell_angstrom": [10.5, 10.5, 30.0], "elements": "O O O O O O Si O O O O O Si Si O O Si O O Si O O Si Si O O O Si O Si Si O O O O O Si O O O Si O O Si Si Si O Si Si Si Si Si O O Si Si O O O O O Si O O Si O O O O O O O Hf O Hf Hf O Hf Hf Hf O Hf O O O O O O O Hf Hf O Hf Hf O O O O Hf O O O Hf O O O O Hf O O O O O Hf O O O Hf Hf Hf O Hf O O O Hf Hf O O O O O O O O O O Hf Hf O O O Hf O O Nd Nd O Nd Nd O Nd O Nd O O O O O O O Nd Nd O", "tags": "11011101000011110100001111110101011001101010001011111001111110011000000121112121222212212121211121221121211211122111211112222122112212222121112211111111111111111111", "positions_angstrom": [[6.315, 3.261, 11.268], [2.41, -0.008, 13.032], [5.738, 10.232, 6.571], [10.21, 8.974, 15.089], [0.902, 5.581, 16.568], [4.313, 1.094, 11.084], [6.43, 6.566, 7.799], [8.128, 5.955, 16.939], [1.25, 0.537, 7.684], [0.655, 1.933, 5.564], [3.642, 8.702, 7.009], [6.142, 5.999, 9.321], [6.414, 2.59, 17.311], [5.171, 6.926, 10.309], [10.047, 1.359, 9.367], [5.611, 8.36, 10.98], [0.728, 7.141, 8.2], [2.257, 1.95, 9.676], [9.621, 7.134, 5.654], [8.644, 1.46, 8.538], [10.139, 5.967, 7.958], [3.02, 0.403, 5.891], [1.402, 4.121, 12.571], [9.895, 1.546, 12.617], [5.638, 4.104, 13.485], [8.539, 2.056, 11.899], [9.593, 6.868, 11.738], [0.533, 4.437, 15.468], [0.461, 9.756, 5.458], [4.956, 7.368, 15.7], [0.999, 1.764, 8.721], [2.908, 3.611, 12.537], [2.16, 6.698, 7.548], [0.877, 7.305, 9.791], [6.887, 0.35, 10.954], [4.944, 6.432, 7.085], [1.363, 0.512, 6.068], [7.658, 2.374, 9.409], [9.441, 1.057, 14.098], [7.773, 0.113, 8.312], [3.342, 0.715, 9.901], [8.379, 9.39, 6.142], [0.348, 2.896, 12.535], [7.14, 9.61, 7.199], [4.124, 10.233, 6.949], [3.674, 7.267, 7.72], [5.941, 10.158, 13.236], [10.28, 2.947, 6.549], [0.647, 6.972, 11.34], [8.281, 7.028, 12.644], [1.525, 9.906, 11.802], [7.267, 1.962, 10.916], [5.769, 8.663, 16.208], [0.056, 8.493, 7.605], [9.87, 8.713, 6.152], [6.428, 9.532, 11.826], [0.132, 0.277, 11.868], [1.276, 8.284, 12.13], [7.32, 2.737, 16.023], [7.411, 5.649, 12.307], [9.498, 4.138, 15.172], [9.252, 5.818, 6.601], [8.962, 2.128, 7.087], [4.948, 5.763, 11.48], [6.091, 4.674, 12.043], [9.746, 4.379, 5.958], [3.961, 7.389, 9.315], [6.796, 8.162, 7.862], [7.65, 5.815, 7.007], [4.055, 0.388, 8.442], [0.745, 3.134, 7.864], [2.316, 9.999, 10.39], [4.739, 6.288, 22.748], [2.943, 3.869, 18.233], [2.884, 2.174, 16.59], [8.268, 5.249, 18.829], [4.738, 2.404, 24.221], [6.645, 7.806, 20.21], [2.988, 3.7, 23.851], [1.27, -0.021, 18.834], [1.239, 2.404, 24.223], [6.49, 8.951, 23.848], [9.989, -0.079, 22.462], [6.489, 2.45, 22.266], [3.585, 0.574, 15.533], [4.741, 7.656, 24.219], [4.738, 10.096, 24.273], [3.003, 9.158, 18.628], [2.987, 2.449, 22.266], [1.224, 5.083, 18.737], [2.989, 8.95, 23.848], [8.202, 1.227, 20.622], [6.486, 3.7, 23.851], [9.931, 2.609, 20.12], [6.967, 1.543, 18.47], [9.902, 3.87, 18.432], [2.989, -0.078, 22.459], [8.144, 3.766, 20.297], [8.237, 6.286, 22.749], [9.992, 7.7, 22.262], [1.189, 9.047, 20.4], [2.892, 1.28, 18.571], [9.989, 8.948, 23.85], [1.239, 1.25, 20.556], [2.99, 5.172, 22.462], [10.034, 9.064, 18.417], [8.381, 8.987, 20.398], [1.238, 6.286, 22.746], [6.436, 3.955, 18.224], [6.47, 6.358, 18.885], [10.047, 6.409, 18.738], [8.239, 7.655, 24.22], [8.238, 10.097, 24.278], [6.422, 2.631, 20.213], [2.869, 6.384, 18.663], [1.234, 0.468, 16.802], [9.99, 2.448, 22.269], [8.271, -0.141, 18.868], [10.048, 7.872, 20.169], [3.06, 2.609, 20.076], [9.929, 1.177, 18.68], [4.74, 1.037, 22.748], [2.99, 7.699, 22.264], [1.238, 4.846, 24.274], [4.738, 4.846, 24.275], [4.671, 5.397, 18.642], [1.239, 1.036, 22.75], [8.24, 2.405, 24.223], [6.36, 9.377, 19.045], [4.777, 1.374, 20.604], [8.235, 4.846, 24.277], [6.487, 5.172, 22.461], [1.244, 6.463, 20.583], [6.492, 7.7, 22.263], [1.238, 7.654, 24.218], [6.491, -0.076, 22.46], [1.24, 10.095, 24.276], [2.803, 7.786, 20.115], [9.988, 3.7, 23.852], [4.924, 2.073, 17.183], [4.679, 6.926, 20.505], [8.299, 6.491, 20.593], [8.241, 1.037, 22.752], [9.986, 5.172, 22.463], [7.718, 8.548, 12.301], [4.809, -0.262, 17.642], [3.717, 5.26, 14.176], [1.107, 3.031, 16.03], [9.607, 1.821, 16.303], [1.933, 9.482, 15.044], [8.482, 7.042, 14.252], [7.907, 9.548, 14.703], [3.66, 3.29, 15.166], [9.836, 7.365, 16.56], [4.74, 3.927, 20.161], [4.873, 5.998, 16.687], [1.252, 3.743, 20.236], [1.262, 5.486, 11.651], [5.661, 6.679, 14.411], [8.155, 10.362, 16.808], [1.27, 4.885, 14.07], [4.171, 1.609, 13.319], [7.332, 5.008, 15.05], [3.389, 7.653, 15.286]]}, "notes_on_the_results": {"known_limit": "Where our DFT code holds a lanthanide's 4f shell in the core, it uses pslibrary's PAW files with an added f projector. That projector was set by agreement with VASP, so a repeat in VASP isn't wholly independent. "}, "run_times": ["melt and quench of 2 cells with the learned potential PET-MAD, 64 runs (164 atoms): 2,869 to 5,592 s each on 4 vCPUs (AMD EPYC, Intel Xeon).", "r²SCAN relaxation in our DFT code, 127 runs (164 atoms): 146 to 1,504 s each on 16 vCPUs (AMD EPYC, Intel Xeon).", "HSE06 single point in our DFT code, 4 runs (164 atoms): 504 to 680 s each on 16 vCPUs (AMD EPYC, Intel Xeon)."]}